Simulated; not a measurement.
{"formula": "SrSiTeO6", "space_group": "P312", "property": "Seebeck coefficient against doping and temperature", "of": {"carriers": "holes"}, "method": {"name": "Boltzmann equation at a constant relaxation time, on r²SCAN's bands with spin–orbit coupling", "program": "The DFT code and BoltzTraP2 26.3.1", "known_error": "In our only tests with gaps over 1 eV in r²SCAN, on three oxides and TiCoSb, whose gaps reach 2.2 eV, it fell short of all 14 measured coefficients, typically by a third."}, "notes": ["BoltzTraP2 interpolated the bands from 76 k-points that symmetry leaves distinct, and misses further points near the edges by about 1 meV.", "Each mass is that of one parabolic band with as many holes and the same conductivity or Seebeck coefficient.", "The values without an axis are for grains of all orientations side by side.", "While one sign of carrier conducts, the coefficient depends on how the relaxation time changes with energy, and not on its length. The second set of values has scattering in proportion to the density of states, which in doped crystals missed measurements by more, nearly always falling short, and sometimes had the wrong sign.", "Doping only moves the Fermi level in the static crystal's bands, which is crude at 10²¹ per cm³. Phonon drag and polarons are left out, and whether the crystal can be so doped or so heated isn't calculated.", "The remaining notes are on the crystal's structure and ground state.", "The gap in r²SCAN is typically 20 to 30% too narrow, by our tests."], "caution": "Some of these results are doubtful; see the notes after them.", "values": {"net_doping_per_cm3": [1e+18, 1e+19, 1e+20, 1e+21], "seebeck_coefficient_microvolt_per_K": {"300 K": [827, 628, 430, 233], "600 K": [884, 686, 488, 289], "900 K": [913, 715, 517, 318]}, "seebeck_coefficient_with_scattering_by_density_of_states_microvolt_per_K": {"300 K": [791, 592, 394, 201], "600 K": [869, 671, 473, 276], "900 K": [919, 721, 523, 326]}, "seebeck_coefficient_by_axis_microvolt_per_K": {"a": {"300 K": [836, 637, 439, 242], "600 K": [894, 696, 498, 299], "900 K": [922, 724, 525, 327]}, "c": {"300 K": [814, 615, 417, 220], "600 K": [867, 668, 470, 271], "900 K": [896, 698, 500, 301]}}, "conductivity_over_relaxation_time_1e18_per_ohm_m_s": {"300 K": [0.0035, 0.035, 0.34, 3.3], "600 K": [0.0023, 0.022, 0.22, 2.2], "900 K": [0.0017, 0.017, 0.17, 1.7]}, "conductivity_over_relaxation_time_by_axis_1e18_per_ohm_m_s": {"a": {"300 K": [0.0031, 0.031, 0.31, 2.9], "600 K": [0.0022, 0.022, 0.22, 2.1], "900 K": [0.0017, 0.017, 0.17, 1.7]}, "c": {"300 K": [0.0043, 0.043, 0.42, 3.9], "600 K": [0.0024, 0.024, 0.24, 2.3], "900 K": [0.0017, 0.017, 0.17, 1.6]}}, "fermi_level_below_the_valence_band_top_eV": {"300 K": [-0.2, -0.14, -0.08, -0.02], "600 K": [-0.45, -0.33, -0.21, -0.09], "900 K": [-0.71, -0.53, -0.35, -0.17]}, "conductivity_mass_in_electron_masses": {"300 K": [8.1, 8.1, 8.2, 8.6], "600 K": [13, 13, 13, 13], "900 K": [16, 16, 17, 17]}, "seebeck_mass_in_electron_masses": {"300 K": [13, 13, 13, 13], "600 K": [10, 10, 10, 10], "900 K": [8.6, 8.6, 8.6, 8.5]}, "highest_power_factor_over_relaxation_time_1e10_W_per_m_K2_s": {"300 K": 18, "600 K": 18, "900 K": 17}, "doping_at_that_power_factor_per_cm3": {"300 K": 1e+21, "600 K": 1e+21, "900 K": 1e+21}, "seebeck_coefficient_at_that_power_factor_microvolt_per_K": {"300 K": 233, "600 K": 289, "900 K": 318}, "gap_of_these_bands_eV": 4.27}, "structure": {"cell": {"a": 4.952, "c": 5.44}, "sites": [["Sr", "1a", 0, 0, 0], ["Si", "1d", "1/3", "2/3", 0.5], ["Te", "1f", "2/3", "1/3", 0.5], ["O", "6l", 0.0187, 0.3912, 0.6915]], "relaxed_in": "r²SCAN", "starting_structure": "a calculated one, made by putting other elements into a structure from the Materials Project or the Crystallography Open Database and relaxing it with the learned potential PET-OMat"}, "ground_state": {"method": "r²SCAN", "program": "dft", "energy_above_hull_meV_per_atom": 9, "magnetic_order": "none"}, "notes_on_the_results": {"notes": ["The holes are so heavy that they may hop rather than move in bands, which the calculation assumes.", "The bands have a gap of 4.27 eV, against a gap of 4.27 eV without spin–orbit coupling.", "Within 0.3 eV of their top, the valence bands have maxima at a point near k = (0.45, −0.23, 0.21) (2 valleys, in one spin–orbit branch), at a point near k = (0.67, −0.33, 0.24) (2 valleys, in one spin–orbit branch), at a point near k = (0.19, 0.19, 0.1) (6 valleys, 0.09 eV lower), at M (3 valleys, in one spin–orbit branch, 0.12 eV lower) and further off at other points. Here k is in the reciprocal axes of the conventional cell. Valleys with a barrier of under 15 meV between them count as one. Where the coupling parts the spins, a valley that is named for a point may lie beside it.", "The highest power factor is sought among the dopings of 10¹⁷ to 10²¹ per cm³ that give the coefficient the carriers' own sign, and leave the Fermi level within 0.5 eV of the gap. At 300, 600 and 900 K it is still rising at one of those limits."]}, "run_times": {"this_property": ["r²SCAN+SOC single point with band energies, 2 runs (9 atoms, 81 k-points, bands at 55 k-points): 14 to 16 s each on 16 vCPUs (Intel Xeon).", "r²SCAN+SOC single point with band energies (9 atoms, 81 k-points, bands at 6 k-points): 26 s on 4 vCPUs (Intel Xeon).", "BoltzTraP2, band interpolation and Boltzmann transport (9 atoms, 18 bands, 76 irreducible k-points): 12 s on 4 vCPUs (AMD EPYC).", "BoltzTraP2, band interpolation and search for valleys (9 atoms, 18 bands, 76 irreducible k-points): 3 s on 4 vCPUs (AMD EPYC).", "Together these used 11 vCPU-minutes."]}}